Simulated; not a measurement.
{"material": "amorphous SiO₂/largely crystalline HfO₂ with an oxide layer of 50% La and 50% Lu, at 10.9×10¹⁴ cations/cm²", "family": "thinner and thicker dipole layers between amorphous silica and largely crystalline hafnia", "design": {"dopant": "La", "codopant": "Lu", "share": 50, "cations": 12}, "added_cations_1e14_per_cm2": {"La": 5.44, "Lu": 5.44}, "method": "Learned potentials made this structure. NEP89 quenched the two films, and PET-MAD relaxed them, and then, with every mass set to 25 u, melted the middle of the stack at 5000 K, held it at 3200 K for 4.5 ps, cooled it to 1400 K in 9 ps and then to 100 K, and relaxed it. r²SCAN at 500 eV (PAW, Γ point, dipole correction) then relaxed it for up to 12 steps, towards 0.12 eV/Å. Atoms tagged 0 stayed where the potentials put them, and those tagged 2 moved as one body. The undoped stacks' and crystalline oxides' values were calculated beforehand in the DFT code, with the same PAW files. A threshold shift is the vacuum step of a blank, which is the same stack with a layer of HfO₂, less this stack's. The blank's layer has as many cations as this one. What HSE06 adds to the blank is taken from a blank with eight. No cell was tested for whether bonds still join the silica to the hafnia.", "check_against_measurements": "At this dose the method failed its check. With La, Al and Y, mean shifts from the blank were 0.37 V off, where predicting no shift gives 0.29, though the three came out in the measured order. From the stack with no layer, which wasn't the check's zero, they were 0.20 V off. The measured values were interpolated or scaled from other doses, and the other elements and quantities are unchecked at this one. Measured with La alone, in other stacks: −55 mV for each 10¹⁴/cm² (Suarez-Segovia et al., IEEE Electron Device Letters), and −0.35 V from a cap of unknown dose (Sato et al., VLSI Symposium 2008). No measured shift was compared for Lu.", "limits": "There is no silicon channel, gate metal or fixed charge, and the layer was put at the interface by hand. The potentials have no explicit long-range electrostatics. PET-MAD's energies favour large dipoles more than r²SCAN's do, so it probably exaggerates differences between layers. The slab's free faces can set its gap. The melt's height is fixed by an assumed volume for each oxide, which the added thickness mostly repeats.", "note": "This is one small glass. Its step scatters from glass to glass by 0.6 to 1.2 V, depending on the layer, so only the mean of many is a prediction. A state's shares are as the DFT code divides it among the atoms, and another division would give other shares.", "zero_of_the_shifts": "The blank only adds HfO₂ to HfO₂, which should shift nothing, yet its vacuum step lies 0.41 ± 0.05 V from that of the stack with no layer, for an unknown cause. So the zero of these shifts is unsure by about that much, and those from the blank were mostly more negative than the measured ones.", "threshold_shift_of_all_cells_V": {"mean": -0.626, "standard_error": 0.07, "cells": 127, "mean_from_the_stack_with_no_layer": -0.213}, "r2SCAN": {"vacuum_step_hafnia_less_silica_eV": -0.158, "slab_gap_eV": 4.041, "highest_filled_state_shares": {"O": 0.93, "Si": 0.01, "Hf": 0.02, "La": 0.01, "Lu": 0.03}, "lowest_empty_state_shares": {"O": 0.39, "Si": 0.0, "Hf": 0.61, "La": 0.01, "Lu": 0.0}, "threshold_shift_V": -0.403, "largest_force_left_eV_per_angstrom": 0.894, "dopants": {"La": {"effective_coordination_number": 5.39, "oxygen_bond_angstrom": 2.427, "share_of_its_oxygens_on_Si": 0.59, "share_of_its_oxygens_on_Hf": 0.41}, "Lu": {"effective_coordination_number": 5.74, "oxygen_bond_angstrom": 2.238, "share_of_its_oxygens_on_Si": 0.61, "share_of_its_oxygens_on_Hf": 0.39}}, "Si_O_Si_bridges": 36, "oxygens_on_one_Si": 24, "O_O_bonds": 0}, "structure_from_the_learned_potentials": {"cell_angstrom": [10.5, 10.5, 31.0], "elements": "O O Si Si Si O O O Si O O Si O O Si O Si O Si Si O O O O O Si O Si O O O O Si O Si Si O O Si O O O O Si O O O O O O Si O O Si O O O O O O Si O Si O Si Si O O O Si Si O O O O O O O Hf O O Hf O Hf O Hf Hf O Hf O Hf Hf O O Hf O O O Hf O O O O O O Hf O O Hf O O Hf O O Hf O Hf O Hf O Hf Hf Hf O Hf O Hf O O O Hf O O O O O O O O O Hf O O Hf La O La Lu O Lu O Lu O La O La O La Lu O Lu O La O O O O O O O O O O Lu", "tags": "111000111001100110111010000111100000001000100111101011110011111010111000221111211121221112211211222122211221112111112111122122111212121122111112111111111111111111111111111111", "positions_angstrom": [[5.569, 0.986, 11.079], [9.172, 0.612, 10.945], [9.891, 4.53, 16.994], [5.177, 0.056, 7.04], [10.236, 8.836, 7.425], [8.065, 0.122, 8.739], [7.851, 1.415, 18.562], [3.471, 10.096, 10.112], [4.182, 3.308, 14.363], [1.141, 4.42, 7.819], [4.697, 5.555, 5.859], [1.394, 0.11, 12.248], [4.854, 6.872, 20.053], [2.021, 5.082, 5.454], [1.091, 3.98, 6.253], [6.966, 9.619, 14.812], [5.096, 10.236, 10.124], [6.965, 6.523, 7.002], [9.007, 9.932, 9.886], [4.768, 4.828, 9.63], [1.187, 6.265, 9.672], [5.476, 10.496, 8.602], [8.057, 6.732, 9.428], [4.266, 1.364, 6.64], [8.49, 2.088, 7.01], [3.159, 6.142, 5.985], [2.283, 10.496, 5.669], [4.721, 2.382, 11.351], [2.665, 0.453, 13.191], [1.294, 0.819, 10.738], [4.904, 6.345, 10.146], [9.384, 10.019, 6.629], [2.674, 8.983, 6.183], [4.204, 9.258, 6.76], [2.622, 1.268, 6.653], [8.585, 3.684, 6.666], [8.774, 4.814, 7.846], [2.877, 6.382, 7.572], [2.593, 0.907, 9.776], [6.706, 0.15, 6.433], [2.934, 7.616, 5.301], [1.292, 8.655, 7.014], [2.012, 6.847, 13.991], [8.154, 0.487, 7.161], [1.854, 2.555, 6.074], [8.483, 8.758, 10.941], [3.19, 4.569, 9.412], [5.722, 8.856, 10.592], [9.238, 5.141, 15.609], [9.471, 7.399, 7.233], [10.456, 9.022, 15.239], [7.084, 4.106, 6.075], [8.601, 2.929, 12.775], [5.814, 9.722, 15.89], [5.359, 3.731, 10.689], [5.384, 3.31, 15.426], [10.009, 3.853, 5.82], [5.543, 4.683, 8.223], [6.163, 5.757, 17.073], [9.147, 6.293, 11.874], [8.111, 7.152, 10.999], [4.083, 7.688, 12.284], [3.196, 6.02, 14.675], [2.164, 1.002, 8.212], [5.267, 7.439, 11.281], [2.068, 5.464, 8.635], [4.299, 9.969, 15.347], [3.384, 2.163, 10.42], [3.785, 4.809, 13.791], [8.352, 6.4, 7.865], [6.032, 5.204, 6.749], [10.206, 9.215, 9.006], [9.405, 3.364, 24.055], [1.899, 10.224, 23.436], [1.547, 9.446, 15.199], [7.763, 8.966, 21.947], [1.752, 1.179, 17.109], [9.855, 0.05, 15.619], [3.342, 8.625, 23.884], [9.914, 3.329, 20.079], [5.373, 9.118, 20.999], [8.733, 5.08, 20.23], [9.983, 8.708, 25.699], [5.902, 3.801, 22.656], [1.93, 1.63, 25.361], [3.11, 1.588, 23.698], [9.116, 8.536, 20.217], [6.726, 0.724, 20.736], [6.502, 10.4, 18.918], [4.159, 3.406, 23.85], [8.716, 1.445, 23.85], [0.614, 0.126, 21.717], [0.198, 8.646, 21.582], [6.84, 4.781, 24.595], [5.986, 10.42, 22.62], [0.014, 8.994, 18.737], [9.796, 7.058, 23.813], [7.242, 7.771, 25.626], [5.967, 6.645, 24.674], [3.174, 8.287, 17.957], [9.91, 10.2, 23.559], [1.534, 3.58, 23.561], [2.01, 8.676, 25.514], [7.01, 2.041, 22.833], [7.829, 8.989, 18.657], [0.656, 6.951, 25.274], [1.753, 6.84, 23.576], [1.982, 1.797, 21.876], [6.242, 7.399, 21.608], [5.035, 5.752, 22.652], [1.922, 5.055, 25.584], [8.26, 2.018, 20.552], [5.896, 0.461, 16.999], [4.53, 2.543, 12.935], [0.888, 3.51, 21.497], [7.725, 4.562, 22.069], [8.749, 5.268, 23.816], [4.001, 2.212, 18.274], [3.471, 1.668, 20.259], [2.375, 5.106, 21.825], [1.073, 6.848, 21.565], [3.053, 5.201, 23.875], [0.542, 3.413, 25.255], [2.935, 8.213, 21.95], [8.412, 8.568, 24.221], [9.925, 1.448, 25.543], [3.552, 8.669, 20.081], [10.218, 5.206, 21.961], [2.927, 5.513, 16.197], [7.409, 10.361, 24.219], [4.438, 6.728, 17.112], [9.946, 5.239, 25.596], [2.253, 6.862, 19.907], [5.426, 8.416, 23.437], [10.166, 6.702, 19.899], [7.302, 3.63, 19.795], [3.971, 6.791, 24.936], [4.337, 0.049, 24.122], [4.443, 1.184, 21.955], [7.446, 6.873, 23.252], [3.742, 5.189, 20.266], [4.29, 7.183, 15.099], [3.947, 4.961, 18.314], [0.717, 10.298, 25.149], [6.1, 3.432, 17.628], [10.358, 2.982, 16.825], [10.142, 2.77, 11.284], [3.559, 0.171, 17.285], [2.173, 10.414, 20.255], [1.053, 7.309, 18.068], [2.208, 3.396, 19.853], [9.106, 4.787, 13.523], [0.226, 0.984, 13.032], [10.091, 0.657, 17.934], [10.2, 7.872, 16.35], [1.042, 6.71, 11.865], [2.842, 2.755, 15.163], [7.934, 7.152, 16.927], [3.157, 8.836, 13.833], [8.728, 5.048, 18.072], [2.32, 3.56, 17.388], [5.81, 8.414, 16.925], [8.473, 10.487, 13.261], [7.681, 6.858, 20.292], [4.423, 10.416, 19.213], [9.858, 1.848, 22.14], [0.415, 4.431, 12.616], [6.728, 6.951, 11.838], [9.534, 0.225, 20.333], [9.7, 8.653, 13.863], [0.762, 5.211, 17.57], [1.388, 9.025, 12.145], [4.763, 3.589, 20.945], [1.367, 1.193, 14.939]]}, "structure_after_r2SCAN": {"cell_angstrom": [10.5, 10.5, 31.0], "elements": "O O Si Si Si O O O Si O O Si O O Si O Si O Si Si O O O O O Si O Si O O O O Si O Si Si O O Si O O O O Si O O O O O O Si O O Si O O O O O O Si O Si O Si Si O O O Si Si O O O O O O O Hf O O Hf O Hf O Hf Hf O Hf O Hf Hf O O Hf O O O Hf O O O O O O Hf O O Hf O O Hf O O Hf O Hf O Hf O Hf Hf Hf O Hf O Hf O O O Hf O O O O O O O O O Hf O O Hf La O La Lu O Lu O Lu O La O La O La Lu O Lu O La O O O O O O O O O O Lu", "tags": "111000111001100110111010000111100000001000100111101011110011111010111000221111211121221112211211222122211221112111112111122122111212121122111112111111111111111111111111111111", "positions_angstrom": [[5.578, 0.975, 11.087], [9.203, 0.599, 10.918], [9.879, 4.456, 16.542], [5.177, 0.056, 7.04], [10.236, 8.836, 7.425], [8.065, 0.122, 8.739], [8.054, 1.406, 18.28], [3.472, 10.091, 10.094], [4.296, 3.477, 14.268], [1.141, 4.42, 7.819], [4.697, 5.555, 5.859], [1.448, 0.211, 12.219], [5.049, 6.978, 19.482], [2.021, 5.082, 5.454], [1.091, 3.98, 6.253], [7.17, 9.259, 14.843], [5.093, 10.231, 10.122], [6.965, 6.523, 7.002], [9.004, 9.921, 9.879], [4.762, 4.83, 9.617], [1.198, 6.224, 9.718], [5.476, 10.496, 8.602], [8.021, 6.71, 9.414], [4.266, 1.364, 6.64], [8.49, 2.088, 7.01], [3.159, 6.142, 5.985], [2.283, 10.496, 5.669], [4.754, 2.4, 11.293], [2.726, 0.646, 13.079], [1.297, 0.881, 10.682], [4.888, 6.348, 10.119], [9.384, 10.019, 6.629], [2.674, 8.983, 6.183], [4.204, 9.258, 6.76], [2.622, 1.268, 6.653], [8.585, 3.684, 6.666], [8.774, 4.814, 7.846], [2.877, 6.382, 7.572], [2.618, 0.916, 9.763], [6.706, 0.15, 6.433], [2.934, 7.616, 5.301], [1.292, 8.655, 7.014], [2.098, 7.02, 14.023], [8.154, 0.487, 7.161], [1.854, 2.555, 6.074], [8.448, 8.754, 10.895], [3.193, 4.551, 9.384], [5.729, 8.848, 10.557], [9.19, 5.389, 15.326], [9.471, 7.399, 7.233], [10.6, 9.148, 15.022], [7.084, 4.106, 6.075], [8.552, 2.785, 12.618], [5.952, 9.781, 15.748], [5.425, 3.727, 10.62], [5.599, 3.468, 15.189], [10.009, 3.853, 5.82], [5.543, 4.683, 8.223], [6.37, 5.969, 16.801], [9.136, 6.29, 11.815], [8.087, 7.16, 10.976], [4.082, 7.71, 12.254], [3.326, 6.247, 14.717], [2.164, 1.002, 8.212], [5.256, 7.441, 11.255], [2.068, 5.464, 8.635], [4.524, 10.135, 15.073], [3.442, 2.169, 10.344], [3.849, 5.001, 13.822], [8.352, 6.4, 7.865], [6.032, 5.204, 6.749], [10.206, 9.215, 9.006], [9.568, 3.336, 23.697], [2.062, 10.196, 23.078], [1.635, 9.727, 15.115], [7.9, 8.926, 21.585], [1.795, 1.428, 17.002], [9.812, 0.078, 15.426], [3.504, 8.597, 23.527], [10.045, 3.258, 19.745], [5.481, 9.113, 20.658], [8.884, 5.016, 19.854], [10.146, 8.68, 25.342], [6.087, 3.734, 22.229], [2.092, 1.601, 25.003], [3.273, 1.56, 23.34], [9.31, 8.464, 19.839], [6.873, 0.637, 20.362], [6.659, 10.368, 18.511], [4.321, 3.378, 23.493], [8.879, 1.417, 23.493], [0.779, 0.079, 21.388], [0.364, 8.583, 21.25], [7.003, 4.752, 24.238], [6.142, 10.381, 22.257], [0.301, 8.924, 18.484], [9.958, 7.03, 23.456], [7.405, 7.743, 25.268], [6.13, 6.616, 24.317], [3.206, 8.421, 17.702], [10.073, 10.171, 23.202], [1.697, 3.552, 23.204], [2.173, 8.648, 25.157], [7.21, 2.008, 22.404], [8.128, 9.046, 18.263], [0.819, 6.923, 24.917], [1.916, 6.812, 23.218], [2.164, 1.793, 21.533], [6.421, 7.418, 21.203], [5.187, 5.72, 22.036], [2.085, 5.027, 25.226], [8.387, 1.947, 20.252], [6.165, 0.65, 16.644], [4.559, 2.696, 12.847], [1.034, 3.472, 21.144], [7.91, 4.55, 21.746], [8.912, 5.24, 23.458], [4.2, 2.267, 17.949], [3.696, 1.749, 19.942], [2.541, 5.078, 21.505], [1.241, 6.795, 21.193], [3.216, 5.173, 23.518], [0.704, 3.385, 24.898], [3.102, 8.159, 21.59], [8.575, 8.539, 23.863], [10.088, 1.42, 25.185], [3.643, 8.79, 19.731], [10.382, 5.177, 21.598], [3.0, 5.789, 16.26], [7.572, 10.333, 23.861], [4.64, 6.842, 17.194], [10.109, 5.21, 25.238], [2.456, 6.761, 19.549], [5.589, 8.388, 23.08], [10.339, 6.61, 19.5], [7.361, 3.568, 19.618], [4.134, 6.763, 24.578], [4.5, 0.02, 23.765], [4.63, 1.177, 21.636], [7.58, 6.849, 22.893], [3.995, 5.285, 20.061], [4.436, 7.381, 15.105], [4.301, 4.906, 18.126], [0.88, 10.27, 24.791], [6.394, 3.537, 17.37], [10.222, 2.977, 15.863], [10.166, 2.772, 11.114], [3.608, 0.332, 16.97], [2.318, 10.422, 19.953], [1.224, 7.19, 17.69], [2.354, 3.427, 19.517], [8.979, 4.692, 13.342], [0.246, 1.057, 12.959], [10.228, 0.533, 17.731], [10.376, 7.942, 16.081], [1.026, 6.821, 11.934], [3.007, 2.882, 15.104], [8.002, 7.413, 16.249], [3.228, 9.008, 13.751], [8.739, 4.707, 17.717], [2.602, 3.694, 17.265], [5.819, 8.716, 17.039], [8.533, 10.644, 13.239], [7.862, 6.817, 19.942], [4.563, 10.516, 18.881], [10.05, 1.814, 21.811], [0.346, 4.397, 12.536], [6.712, 6.933, 11.815], [9.686, 0.142, 20.059], [9.866, 8.751, 13.636], [0.752, 5.028, 17.198], [1.51, 9.125, 12.084], [4.844, 3.497, 20.609], [1.218, 1.635, 14.878]]}, "run_times": ["melt and quench of 2 cells with the learned potential PET-MAD, 64 runs (174 atoms): 2,757 to 5,370 s each on 4 vCPUs (AMD EPYC, Intel Xeon).", "r²SCAN relaxation, 128 runs (174 atoms): 119 to 1,285 s each on 16 vCPUs (AMD EPYC, Intel Xeon).", "HSE06 single point, 3 runs (174 atoms): 583 to 1,109 s each on 16 vCPUs (AMD EPYC, Intel Xeon)."]}